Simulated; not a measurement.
{"material": "amorphous Ge₂₈Sb₂₇Te₂₃Se₂₂", "family": "selector and phase-change alloys", "design": {"base": "Se", "second": "Ge", "second_percent": 28, "third": "Te", "third_percent": 23, "fourth": "Sb", "fourth_percent": 27}, "nominal_atomic_percent": {"Ge": 28.0, "Sb": 27.0, "Se": 22.0, "Te": 23.0}, "method": "One cell of this glass, which learned potentials quenched from the melt and DFT then relaxed. One cell's values scatter about the glass's. The melts were cooled under a load, which was chosen to bring six trial glasses near their measured densities. So fast a quench leaves more disorder than a real glass has, and the composition may really crystallise or unmix. VASP then calculated the cells in r²SCAN+rVV10 at one k-point, without spin. A cell counts as relaxed if no force is over 0.15 eV/Å. A learned potential proposes how the ions follow a strain or a field, and directions in which it slides are pinned. That can leave one cell's modulus a fifth too high. The moduli are Voigt's averages, an upper bound. Neighbours are counted within 0.4 Å of the sum of their covalent radii but not across four-membered rings, and their means are over the atoms. The mean bond length averages each kind of bond's median. The formation energy is from the elements' crystals and molecules, whose runs had their own cutoff and k-meshes, with no correction. The electrons' responses are plain r²SCAN's. The spectrum is of independent electrons on a finer mesh, with the empty bands raised by HSE06's shift. Tauc's line is fitted where α is 100,000 to 400,000 per cm. The index is at 1550 nm, from that spectrum alone. The index leaves out the defects' absorption, below the Tauc gap or under 0.25 eV in r²SCAN. A nearly gapless cell's index can be a fifth from the others'.", "check_against_measurements": {"summary": "Against measurements on chalcogenide films and glasses, this method's mean error, and its root-mean-square error in a change, were: density 3% low and 4% (32 cases, and 1 with no value); Young's modulus 14% low and 20% (32 cases); index 7% high and 11% (18 cases); dielectric constant κ 4% high and 24% (8 cases, and 2 with no value); Tauc gap 22% low and 29% (27 cases). Over amorphous materials of all sorts, they were 1% high and 2% for 50 bond lengths, and 1% high and 13% for 53 coordination numbers. Between like materials the Tauc gap did no better than predicting no change. There were too few cases to judge dielectric constant κ. No formation energy or thermal conductivity was compared.", "properties": {"density": {"bar": "met", "least_change_taken_as_resolved": "10%"}, "Young's modulus": {"bar": "missed, with an error in a change of 20%, against a bar of 13% and 44% for predicting no change", "least_change_taken_as_resolved": "22%"}, "refractive index": {"bar": "missed, with an error in a change of 11%, against a bar of 3.5% and 22% for predicting no change", "least_change_taken_as_resolved": "13%"}, "mean bond length": {"bar": "missed, with an error in a change of 2.7% among films, against a bar of 2% and 22% for predicting no change", "least_change_taken_as_resolved": "4%"}, "mean coordination number": {"bar": "missed, with an error in a change of 13% (15% among films), against a bar of 10% and 69% for predicting no change", "least_change_taken_as_resolved": "17%"}}, "failed": {"Tauc gap, between like materials": "an error in a change of 29%, against a bar of 9% and 24% for predicting no change"}}, "atoms_in_the_cell": {"Ge": 27, "Sb": 26, "Se": 21, "Te": 22}, "density_g_per_cm3": 5.509, "youngs_modulus_gpa": 31.243, "mean_coordination": 2.896, "mean_bond_length_angstrom": 2.666, "formation_energy_ev_per_atom": -0.022, "refractive_index": 4.755, "tauc_gap_ev": 0.63, "bulk_modulus_gpa": 21.77, "shear_modulus_gpa": 12.39, "hse06_gap_between_levels_at_gamma_ev": 0.746, "failures": ["It gave no response to a field. Its Born charges missed their sum rule by over 0.1 e an atom, as a stalled run's can, and it is left out."], "structure_from_the_learned_potential": {"cubic_cell_side_angstrom": 14.241, "positions_angstrom": {"Ge": [[3.56, 9.196, 10.236], [9.691, 7.245, 0.676], [7.669, 1.986, 8.912], [4.851, 2.283, 11.178], [14.098, 7.48, 9.533], [10.028, 9.762, 0.671], [7.353, 8.535, 10.823], [1.306, 2.465, 11.707], [2.005, 13.699, 13.664], [9.807, 8.805, 11.151], [11.091, 0.284, 8.6], [13.544, 3.173, 3.766], [1.355, 1.673, 3.307], [7.575, 5.926, 14.086], [2.67, 5.414, 5.018], [13.332, 10.03, 12.47], [0.487, 11.638, 13.851], [11.064, 3.115, 6.398], [4.575, 8.387, 3.609], [6.486, 10.618, 5.407], [8.47, 0.24, 11.801], [6.257, 14.072, 0.595], [12.936, 4.452, 1.74], [13.913, 9.879, 10.036], [12.943, 12.356, 1.19], [10.79, 8.535, 8.905], [3.758, 12.36, 3.049]], "Sb": [[6.719, 2.371, 3.353], [3.827, 6.951, 13.319], [1.629, 0.508, 9.801], [6.112, 3.774, 7.59], [4.332, 10.331, 1.466], [1.47, 7.528, 7.467], [3.67, 0.248, 1.454], [5.52, 7.88, 7.519], [1.451, 12.136, 4.485], [1.0, 4.698, 6.969], [3.562, 6.706, 9.251], [7.637, 10.836, 1.423], [1.465, 7.139, 0.908], [10.69, 9.349, 4.682], [8.241, 11.12, 7.398], [8.017, 13.492, 2.578], [9.803, 2.416, 1.848], [12.09, 10.778, 8.298], [13.283, 7.521, 13.513], [8.452, 4.683, 3.129], [14.073, 1.621, 7.575], [0.932, 6.331, 11.661], [10.701, 10.897, 12.584], [12.299, 0.551, 12.142], [6.758, 4.522, 11.468], [4.639, 3.288, 1.543]], "Se": [[5.899, 1.943, 5.778], [13.905, 4.12, 11.172], [3.22, 3.516, 12.606], [0.859, 4.611, 0.729], [0.389, 1.34, 13.697], [6.819, 0.031, 9.989], [3.091, 3.421, 3.811], [11.51, 3.415, 0.145], [11.243, 13.7, 0.291], [7.222, 6.477, 9.593], [13.199, 5.008, 5.33], [4.234, 9.841, 5.854], [7.356, 9.096, 3.809], [13.998, 13.207, 10.981], [13.786, 13.415, 3.178], [2.881, 9.338, 12.497], [10.425, 13.179, 10.47], [12.793, 13.641, 7.177], [5.825, 10.154, 9.847], [11.924, 10.293, 2.084], [12.11, 2.206, 9.513]], "Te": [[2.019, 0.447, 5.676], [9.916, 12.001, 5.293], [5.364, 6.161, 1.573], [11.566, 6.568, 2.483], [6.93, 2.233, 13.959], [3.779, 13.796, 11.766], [1.469, 10.255, 1.655], [7.09, 12.284, 13.067], [9.15, 0.925, 6.991], [3.617, 2.884, 8.747], [9.173, 3.305, 10.631], [1.892, 10.882, 9.062], [5.239, 5.954, 5.393], [10.405, 6.575, 12.387], [6.581, 8.321, 13.291], [5.921, 13.053, 4.499], [11.931, 6.225, 8.837], [13.167, 9.505, 6.016], [8.997, 8.367, 6.99], [1.72, 7.526, 3.775], [9.074, 4.859, 5.865], [11.425, 1.652, 4.114]]}}, "structure_relaxed_by_dft": {"cubic_cell_side_angstrom": 14.246, "positions_angstrom": {"Ge": [[3.665, 9.34, 10.171], [9.656, 7.256, 1.001], [7.375, 1.75, 8.887], [4.912, 1.947, 11.49], [14.188, 7.521, 9.658], [10.25, 9.751, 0.741], [7.406, 8.59, 10.932], [1.341, 2.428, 11.695], [2.079, 13.771, 13.771], [9.84, 8.824, 11.268], [10.978, 0.248, 8.403], [13.426, 3.017, 3.61], [1.149, 1.329, 3.226], [7.697, 5.576, 13.482], [2.644, 5.407, 5.095], [13.464, 10.14, 12.56], [0.565, 11.764, 13.975], [11.321, 3.321, 6.231], [4.512, 8.351, 3.648], [6.501, 10.646, 5.486], [8.47, 0.361, 11.947], [6.13, 13.931, 0.545], [12.938, 4.494, 1.678], [14.032, 9.953, 10.112], [12.988, 12.537, 1.212], [10.811, 8.536, 8.995], [3.792, 12.302, 3.072]], "Sb": [[6.738, 2.471, 3.384], [3.499, 6.649, 12.498], [1.638, 0.594, 9.638], [6.049, 3.904, 7.55], [4.378, 10.252, 1.463], [1.652, 7.428, 7.687], [3.652, 0.28, 1.593], [5.671, 8.29, 7.546], [1.472, 12.029, 4.561], [1.25, 4.578, 7.247], [3.9, 6.754, 9.296], [7.696, 10.684, 1.335], [1.722, 7.11, 0.946], [10.879, 9.285, 4.72], [8.435, 11.244, 7.29], [7.992, 13.341, 2.435], [9.638, 2.728, 1.71], [12.146, 10.757, 8.382], [13.364, 7.751, 13.855], [8.3, 4.942, 3.177], [14.05, 1.619, 7.551], [0.646, 6.308, 11.874], [10.812, 10.939, 12.642], [12.227, 0.543, 11.843], [6.682, 4.678, 11.058], [4.467, 3.543, 1.837]], "Se": [[5.854, 2.038, 5.754], [13.866, 4.039, 11.211], [3.231, 3.436, 12.69], [0.9, 4.612, 0.745], [0.399, 1.299, 13.655], [6.84, 14.021, 10.194], [2.942, 3.345, 3.952], [11.468, 3.52, 0.062], [11.268, 13.711, 0.178], [7.553, 6.629, 9.491], [13.167, 4.795, 5.226], [4.277, 10.188, 6.25], [7.197, 8.989, 3.922], [14.074, 13.271, 10.823], [13.732, 13.432, 3.381], [2.866, 9.211, 12.42], [10.496, 13.186, 10.363], [12.723, 13.673, 6.977], [6.052, 10.256, 9.816], [12.154, 10.432, 2.119], [12.002, 2.18, 9.363]], "Te": [[2.013, 0.394, 5.669], [10.075, 11.975, 5.112], [4.932, 6.37, 1.719], [11.834, 6.689, 2.55], [6.705, 2.015, 13.685], [3.812, 13.645, 11.876], [1.473, 10.257, 1.715], [7.123, 12.143, 13.092], [8.901, 0.756, 6.927], [3.474, 3.256, 8.644], [8.996, 3.16, 10.514], [1.928, 10.99, 8.986], [5.198, 6.081, 5.559], [10.155, 6.519, 12.6], [6.424, 7.962, 13.236], [5.992, 13.062, 4.472], [12.038, 6.256, 8.897], [13.316, 9.445, 6.156], [9.125, 8.432, 6.926], [1.474, 7.44, 3.887], [9.119, 4.883, 5.873], [11.106, 1.723, 3.979]]}}, "run_times": ["melt and quench on a learned NEP in LAMMPS, and an anneal on PET-MAD-S 1.6, 6 runs (96 to 104 atoms): 883 to 1,253 s each on 4 vCPUs (AMD EPYC).", "r²SCAN+rVV10 relaxation in VASP, 6 runs (96 to 104 atoms): 714 to 1,146 s each on 16 vCPUs (AMD EPYC, Intel Xeon).", "r²SCAN response to a field in VASP, 2 runs (96 atoms): 1,157 to 2,702 s each on 16 vCPUs (AMD EPYC, Intel Xeon).", "r²SCAN+rVV10 elastic constants in VASP, 6 runs (96 to 104 atoms): 642 to 1,084 s each on 16 vCPUs (AMD EPYC, Intel Xeon).", "HSE06 levels in VASP, 4 runs (96 to 104 atoms): 131 to 238 s each on 16 vCPUs (AMD EPYC, Intel Xeon).", "r²SCAN optical spectrum in VASP, 4 runs (96 to 104 atoms): 380 to 843 s each on 16 vCPUs (AMD EPYC, Intel Xeon).", "r²SCAN response to a field in VASP, with no result, 2 runs: 67 to 7,912 s each on 16 vCPUs (AMD EPYC, Intel Xeon).", "r²SCAN+rVV10 force constants in VASP (96 atoms): 401 s on 16 vCPUs (AMD EPYC)."]}